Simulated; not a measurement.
{"formula": "MnIn2Cl2F2", "space_group": "C2/m", "property": "band gap", "method": {"name": "HSE06, without phonons or spin–orbit coupling", "program": "dft", "known_error": "We have no test on such magnets, and in our tests on 44 magnetic insulators of 3d metals HSE06 missed the measured gap by 0.7 eV on average."}, "notes": ["Whether the gap is direct is judged in the zone of the magnetic cell, which is twice as large as the crystal's primitive cell and folds its bands.", "Excitations within a partly filled d shell can absorb light far below this gap.", "HSE06 with spin–orbit coupling isn't set up here for magnets.", "Spin–orbit coupling, which is left out, may change this gap.", "The remaining notes are on the crystal's structure and ground state.", "r²SCAN+U+rVV10 can choose the wrong magnetic order, or give one to a crystal that really has none."], "structure": {"cell": {"a": 12.344, "b": 3.646, "c": 7.002, "beta": 107.66}, "sites": [["Mn", "2a", 0, 0, 0], ["In", "4i", 0.2137, 0, 0.7242], ["Cl", "4i", 0.4818, 0, 0.7425], ["F", "4i", 0.1774, 0, 0.0509]], "relaxed_in": "r²SCAN+U+rVV10 (U = 1.7 eV on Mn)", "starting_structure": "a calculated one from the Alexandria database"}, "values": {"band_gap_eV": 2.74, "gap_type": "indirect", "least_direct_gap_eV": 3.07, "band_gap_with_spin_orbit_eV": null, "sizes_of_the_largest_moments_within_atomic_spheres_μB": {"Mn": 4.2}}, "ground_state": {"method": "r²SCAN+U+rVV10", "program": "dft", "energy_above_hull_meV_per_atom": 28, "band_gap_eV": 2.34, "magnetic_order": "antiferromagnetic"}, "run_times": {"this_property": ["HSE06 single point with band energies (14 atoms, 36 k-points, bands at 8 k-points, spin-polarised): 37 s on 16 vCPUs (Intel Xeon).", "PBEsol+U single point (14 atoms, 8 k-points, spin-polarised): 12 s on 4 vCPUs (Intel Xeon).", "HSE06 single point (14 atoms, 36 k-points, spin-polarised): 19 s on 16 vCPUs (Intel Xeon).", "Together these used 16 vCPU-minutes."]}}